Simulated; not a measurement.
{"formula": "Sc12Co6Sn", "space_group": "Im-3", "property": "Bader charges", "method": {"name": "r²SCAN, with Bader's analysis of the density", "program": "our DFT code", "known_error": "In our tests on over 100 crystals, our DFT code's and VASP's mean charges of an element differed by 0.01 e in the median, and by about 0.3 e at most, in perchlorates, where our DFT code's match a calculation with all the electrons."}, "notes": ["A Bader charge is not an oxidation state: in a salt it's usually smaller, and in an alloy it also counts how the atoms share the space.", "Our own script averages the atoms' charges, and gives any maximum of the density on a bond between two like atoms of a non-metal or metalloid to those atoms.", "Electrons between the atoms, as in an electride, count as an atom's unless the density has a maximum there.", "The values leave out spin–orbit coupling.", "The remaining notes are on the crystal's structure and ground state.", "r²SCAN puts the magnetic metals Cr, Fe and Co too low in energy beside many of their compounds, so one that has been made can seem unstable, most of all where that element is among its competing phases.", "r²SCAN can give a metal moments that are too large, or that the real one lacks, and can choose the wrong order."], "caution": "Some of these results are doubtful; see the notes after them.", "values": {"mean_charges_e": {"Sc": null, "Co": -1.91, "Sn": -2.47}, "mean_basin_volumes_Å3": {"Sc": 13.7, "Co": 24.0, "Sn": 42.1}, "electrons_outside_the_atoms_per_formula_unit": null}, "structure": {"cell": {"a": 8.982}, "sites": [["Sc", "24g", 0, 0.198, 0.2969], ["Co", "12e", 0.1186, 0, 0.5], ["Sn", "2a", 0, 0, 0]], "relaxed_in": "r²SCAN", "starting_structure": "a calculated one from the Alexandria database"}, "ground_state": {"method": "r²SCAN", "program": "our DFT code", "energy_above_hull_meV_per_atom": 37, "magnetic_order": "ferrimagnetic"}, "notes_on_the_results": {"notes": ["The density has maxima away from the nuclei, whose 1.26 electrons per formula unit belong to no atom.", "Some are so faint that a small change of the density could remove them. Sc has +1.27 e with them and about +1.16 without, so its charge is not settled.", "The basins leave out 3% of the cell, where the density is under 0.001 electrons per bohr³ or belongs to no atom."]}, "run_times": {"this_property": ["Our DFT code, r²SCAN single point with Bader charges (19 atoms, 256 k-points, spin-polarised): 42 s on 16 vCPUs (AMD EPYC)."]}}